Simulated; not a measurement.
{"series": "the O vacancy in a stack of SiO₂ on Si(001) (model 2), by its depth at interface 1, Si(001) under SiO₂", "what_changes": "its depth, and with it the local bonds and strain, and the potential of any built-in field, which in a glass is an accident of this small cell", "about": "These values are gathered from the members' own records, and the series may have further members that aren't given here. A pair of members is compared in the methods that have both. The methods disagree on it if two put it in opposite orders, each by more than any stated margin, and it's otherwise too close to tell if one is within that margin. Signs are counted likewise. A percentage is null where the mean size is within the margin. Agreement between methods doesn't show that they're right.", "quantities": [{"quantity": "the formation energy of charge 0, in eV, with atoms exchanged with their elements", "methods_and_checks": ["Plane-wave PAW DFT, with waves that fade out about a cutoff of 510 eV and end at 561, the one k-point (¼, ¼, ¼) and 0.01 eV of Gaussian smearing. The meta-GGA r²SCAN and the screened hybrid HSE06 each relaxed all the atoms, at a fixed lattice. Each cell is a periodic stack of 200 to 350 atoms or so, and a charge's images are corrected for in a model of layered dielectrics. Each charge has the lowest form that a search found near that site with the charge kept at the defect. Where a level lies outside the stack's gap, one of its charges is only metastable, and may lie several eV over a form that gives its carrier to the bands. A layer's band edges are calculated apart, in the same functional on a k-mesh, and lined up by the potential at its inner atoms. They are the bulk material's, and lack a thin layer's confinement, though a monolayer's are those of the lone sheet. A crystal's have r²SCAN's shift from spin–orbit coupling, which nothing else has, and a glass's lie in the tails of its bands. Against 10 measured levels of dangling bonds at Si and SiC under SiO₂, HSE06 was 0.58 eV off on average (28% of the gap). That failed our check, as it did no better between like cases than predicting no change. On Si its +1/0 levels were on average 0.31 eV too low (28%), and its 0/−1 levels 0.13 eV too high (12%). On SiC those of a C adatom over a second-layer C, which may not be the measured centre, were 2.01 eV too high (62%). Against 46 measured levels of main-group defects in bulk crystals, placed in the middle of such stacks' channels, HSE06 gave a value for 43, and was 0.13 eV off on average (7% of the gap). That missed our marks, but beat predicting no change between like cases. Against 24 measured levels of transition metals placed likewise, HSE06 was 0.18 eV off on average (13% of the gap). That passed our check. Against 9 measured levels in insulators, which are less surely assigned, HSE06 gave a value for 7, and was 0.54 eV off on average (8% of the insulator's calculated gap), mostly too low. That missed our marks, but beat predicting no change between like cases. Against 36 measured valence offsets at insulators, HSE06 was 0.73 eV off on average (36% of their size), mostly too low. That missed our marks, but beat predicting no change between like cases. HSE06's isotropic hyperfine couplings were a median of 22% from 9 measured ones. That missed our marks, but beat predicting no change between like cases."], "members": [{"member": "0.8 Å into the Si from interface 1, Si(001) under SiO₂ (at O238, which was bonded to two Si)", "HSE06": 3.88, "HISS": 4.21, "r²SCAN": 4.07}, {"member": "0.2 Å into the amorphous SiO₂ from interface 1, Si(001) under SiO₂ (at O183, which was bonded to two Si)", "HSE06": 5.2, "HISS": 5.61, "r²SCAN": 5.31}, {"member": "1.4 Å into the amorphous SiO₂ from interface 1, Si(001) under SiO₂ (at O191, which was bonded to two Si)", "HSE06": 4.87, "HISS": 5.25, "r²SCAN": 5.01}, {"member": "2.5 Å into the amorphous SiO₂ from interface 1, Si(001) under SiO₂ (at O202, which was bonded to two Si)", "HSE06": 5.86, "HISS": 6.34, "r²SCAN": 6.0}, {"member": "3.9 Å into the amorphous SiO₂ from interface 1, Si(001) under SiO₂ (at O235, which was bonded to two Si)", "HSE06": 5.34, "HISS": 5.78, "r²SCAN": 5.5}, {"member": "5.2 Å into the amorphous SiO₂ from interface 1, Si(001) under SiO₂ (at O216, which was bonded to two Si)", "HSE06": 5.8, "HISS": 6.25, "r²SCAN": 5.92}], "agreement": {"margin": 0.05, "all methods": {"on_each_member's_sign": {"agree": 6, "disagree": 0}, "on_each_pair's_order": {"agree": 15, "disagree": 0}}, "HISS against HSE06": {"on_each_member's_sign": {"agree": 6, "disagree": 0}, "on_each_pair's_order": {"agree": 15, "disagree": 0}, "mean_difference": 0.415, "mean_absolute_difference_as_percent_of_the_mean_size": 8.0, "mean_absolute_difference_in_changes_between_members_as_percent_of_their_mean_size": 7.7}, "r²SCAN against HSE06": {"on_each_member's_sign": {"agree": 6, "disagree": 0}, "on_each_pair's_order": {"agree": 15, "disagree": 0}, "mean_difference": 0.143, "mean_absolute_difference_as_percent_of_the_mean_size": 2.8, "mean_absolute_difference_in_changes_between_members_as_percent_of_their_mean_size": 4.1}}}, {"quantity": "the level +2/+1, in eV over the valence edge of Si", "methods_and_checks": ["Plane-wave PAW DFT, with waves that fade out about a cutoff of 510 eV and end at 561, the one k-point (¼, ¼, ¼) and 0.01 eV of Gaussian smearing. The meta-GGA r²SCAN and the screened hybrid HSE06 each relaxed all the atoms, at a fixed lattice. Each cell is a periodic stack of 200 to 350 atoms or so, and a charge's images are corrected for in a model of layered dielectrics. Each charge has the lowest form that a search found near that site with the charge kept at the defect. Where a level lies outside the stack's gap, one of its charges is only metastable, and may lie several eV over a form that gives its carrier to the bands. A layer's band edges are calculated apart, in the same functional on a k-mesh, and lined up by the potential at its inner atoms. They are the bulk material's, and lack a thin layer's confinement, though a monolayer's are those of the lone sheet. A crystal's have r²SCAN's shift from spin–orbit coupling, which nothing else has, and a glass's lie in the tails of its bands. Against 10 measured levels of dangling bonds at Si and SiC under SiO₂, HSE06 was 0.58 eV off on average (28% of the gap). That failed our check, as it did no better between like cases than predicting no change. On Si its +1/0 levels were on average 0.31 eV too low (28%), and its 0/−1 levels 0.13 eV too high (12%). On SiC those of a C adatom over a second-layer C, which may not be the measured centre, were 2.01 eV too high (62%). Against 46 measured levels of main-group defects in bulk crystals, placed in the middle of such stacks' channels, HSE06 gave a value for 43, and was 0.13 eV off on average (7% of the gap). That missed our marks, but beat predicting no change between like cases. Against 24 measured levels of transition metals placed likewise, HSE06 was 0.18 eV off on average (13% of the gap). That passed our check. Against 9 measured levels in insulators, which are less surely assigned, HSE06 gave a value for 7, and was 0.54 eV off on average (8% of the insulator's calculated gap), mostly too low. That missed our marks, but beat predicting no change between like cases. Against 36 measured valence offsets at insulators, HSE06 was 0.73 eV off on average (36% of their size), mostly too low. That missed our marks, but beat predicting no change between like cases. HSE06's isotropic hyperfine couplings were a median of 22% from 9 measured ones. That missed our marks, but beat predicting no change between like cases."], "members": [{"member": "0.2 Å into the amorphous SiO₂ from interface 1, Si(001) under SiO₂ (at O183, which was bonded to two Si)", "note": "In HSE06 these two charges are never the lowest together.", "HSE06": -0.18, "HISS": -0.09, "TASK": -0.53, "r²SCAN": -0.42}, {"member": "2.5 Å into the amorphous SiO₂ from interface 1, Si(001) under SiO₂ (at O202, which was bonded to two Si)", "note": "In HSE06 these two charges are never the lowest together."}, {"member": "5.2 Å into the amorphous SiO₂ from interface 1, Si(001) under SiO₂ (at O216, which was bonded to two Si)", "note": "In HSE06 these two charges are never the lowest together.", "HSE06": 0.56, "HISS": 0.74, "TASK": 0.14, "r²SCAN": 0.24}]}, {"quantity": "the level +2/0, in eV over the valence edge of Si", "methods_and_checks": ["Plane-wave PAW DFT, with waves that fade out about a cutoff of 510 eV and end at 561, the one k-point (¼, ¼, ¼) and 0.01 eV of Gaussian smearing. The meta-GGA r²SCAN and the screened hybrid HSE06 each relaxed all the atoms, at a fixed lattice. Each cell is a periodic stack of 200 to 350 atoms or so, and a charge's images are corrected for in a model of layered dielectrics. Each charge has the lowest form that a search found near that site with the charge kept at the defect. Where a level lies outside the stack's gap, one of its charges is only metastable, and may lie several eV over a form that gives its carrier to the bands. A layer's band edges are calculated apart, in the same functional on a k-mesh, and lined up by the potential at its inner atoms. They are the bulk material's, and lack a thin layer's confinement, though a monolayer's are those of the lone sheet. A crystal's have r²SCAN's shift from spin–orbit coupling, which nothing else has, and a glass's lie in the tails of its bands. Against 10 measured levels of dangling bonds at Si and SiC under SiO₂, HSE06 was 0.58 eV off on average (28% of the gap). That failed our check, as it did no better between like cases than predicting no change. On Si its +1/0 levels were on average 0.31 eV too low (28%), and its 0/−1 levels 0.13 eV too high (12%). On SiC those of a C adatom over a second-layer C, which may not be the measured centre, were 2.01 eV too high (62%). Against 46 measured levels of main-group defects in bulk crystals, placed in the middle of such stacks' channels, HSE06 gave a value for 43, and was 0.13 eV off on average (7% of the gap). That missed our marks, but beat predicting no change between like cases. Against 24 measured levels of transition metals placed likewise, HSE06 was 0.18 eV off on average (13% of the gap). That passed our check. Against 9 measured levels in insulators, which are less surely assigned, HSE06 gave a value for 7, and was 0.54 eV off on average (8% of the insulator's calculated gap), mostly too low. That missed our marks, but beat predicting no change between like cases. Against 36 measured valence offsets at insulators, HSE06 was 0.73 eV off on average (36% of their size), mostly too low. That missed our marks, but beat predicting no change between like cases. HSE06's isotropic hyperfine couplings were a median of 22% from 9 measured ones. That missed our marks, but beat predicting no change between like cases."], "members": [{"member": "0.2 Å into the amorphous SiO₂ from interface 1, Si(001) under SiO₂ (at O183, which was bonded to two Si)", "HSE06": -1.14, "HISS": -1.02, "TASK": -1.51, "r²SCAN": -1.39}, {"member": "2.5 Å into the amorphous SiO₂ from interface 1, Si(001) under SiO₂ (at O202, which was bonded to two Si)", "HSE06": -1.25, "HISS": -1.08, "TASK": -1.75, "r²SCAN": -1.56}, {"member": "5.2 Å into the amorphous SiO₂ from interface 1, Si(001) under SiO₂ (at O216, which was bonded to two Si)", "HSE06": -0.57, "HISS": -0.38, "TASK": -1.01, "r²SCAN": -0.88}], "agreement": {"margin": 0.05, "HISS against HSE06": {"on_each_member's_sign": {"agree": 3, "disagree": 0}, "on_each_pair's_order": {"agree": 3, "disagree": 0}, "mean_difference": 0.16, "mean_absolute_difference_as_percent_of_the_mean_size": 16.2, "mean_absolute_difference_in_changes_between_members_as_percent_of_their_mean_size": 10.3}, "TASK against HSE06": {"on_each_member's_sign": {"agree": 3, "disagree": 0}, "on_each_pair's_order": {"agree": 3, "disagree": 0}, "mean_difference": -0.437, "mean_absolute_difference_as_percent_of_the_mean_size": 44.3, "mean_absolute_difference_in_changes_between_members_as_percent_of_their_mean_size": 19.1}, "r²SCAN against HSE06": {"on_each_member's_sign": {"agree": 3, "disagree": 0}, "on_each_pair's_order": {"agree": 3, "disagree": 0}, "mean_absolute_difference_as_percent_of_the_mean_size": 29.4, "mean_absolute_difference_in_changes_between_members_as_percent_of_their_mean_size": 8.8}}}, {"quantity": "the level +1/0, in eV over the valence edge of Si", "methods_and_checks": ["Plane-wave PAW DFT, with waves that fade out about a cutoff of 510 eV and end at 561, the one k-point (¼, ¼, ¼) and 0.01 eV of Gaussian smearing. The meta-GGA r²SCAN and the screened hybrid HSE06 each relaxed all the atoms, at a fixed lattice. Each cell is a periodic stack of 200 to 350 atoms or so, and a charge's images are corrected for in a model of layered dielectrics. Each charge has the lowest form that a search found near that site with the charge kept at the defect. Where a level lies outside the stack's gap, one of its charges is only metastable, and may lie several eV over a form that gives its carrier to the bands. A layer's band edges are calculated apart, in the same functional on a k-mesh, and lined up by the potential at its inner atoms. They are the bulk material's, and lack a thin layer's confinement, though a monolayer's are those of the lone sheet. A crystal's have r²SCAN's shift from spin–orbit coupling, which nothing else has, and a glass's lie in the tails of its bands. Against 10 measured levels of dangling bonds at Si and SiC under SiO₂, HSE06 was 0.58 eV off on average (28% of the gap). That failed our check, as it did no better between like cases than predicting no change. On Si its +1/0 levels were on average 0.31 eV too low (28%), and its 0/−1 levels 0.13 eV too high (12%). On SiC those of a C adatom over a second-layer C, which may not be the measured centre, were 2.01 eV too high (62%). Against 46 measured levels of main-group defects in bulk crystals, placed in the middle of such stacks' channels, HSE06 gave a value for 43, and was 0.13 eV off on average (7% of the gap). That missed our marks, but beat predicting no change between like cases. Against 24 measured levels of transition metals placed likewise, HSE06 was 0.18 eV off on average (13% of the gap). That passed our check. Against 9 measured levels in insulators, which are less surely assigned, HSE06 gave a value for 7, and was 0.54 eV off on average (8% of the insulator's calculated gap), mostly too low. That missed our marks, but beat predicting no change between like cases. Against 36 measured valence offsets at insulators, HSE06 was 0.73 eV off on average (36% of their size), mostly too low. That missed our marks, but beat predicting no change between like cases. HSE06's isotropic hyperfine couplings were a median of 22% from 9 measured ones. That missed our marks, but beat predicting no change between like cases."], "members": [{"member": "0.2 Å into the amorphous SiO₂ from interface 1, Si(001) under SiO₂ (at O183, which was bonded to two Si)", "note": "In HSE06 these two charges are never the lowest together.", "HSE06": -2.11, "HISS": -1.96, "TASK": -2.49, "r²SCAN": -2.35}, {"member": "2.5 Å into the amorphous SiO₂ from interface 1, Si(001) under SiO₂ (at O202, which was bonded to two Si)", "note": "In HSE06 these two charges are never the lowest together."}, {"member": "5.2 Å into the amorphous SiO₂ from interface 1, Si(001) under SiO₂ (at O216, which was bonded to two Si)", "note": "In HSE06 these two charges are never the lowest together.", "HSE06": -1.71, "HISS": -1.5, "TASK": -2.16, "r²SCAN": -1.99}]}, {"quantity": "the formation energy of charge +2, in eV, with atoms exchanged with their elements and the Fermi level at the valence edge of Si", "methods_and_checks": ["Plane-wave PAW DFT, with waves that fade out about a cutoff of 510 eV and end at 561, the one k-point (¼, ¼, ¼) and 0.01 eV of Gaussian smearing. The meta-GGA r²SCAN and the screened hybrid HSE06 each relaxed all the atoms, at a fixed lattice. Each cell is a periodic stack of 200 to 350 atoms or so, and a charge's images are corrected for in a model of layered dielectrics. Each charge has the lowest form that a search found near that site with the charge kept at the defect. Where a level lies outside the stack's gap, one of its charges is only metastable, and may lie several eV over a form that gives its carrier to the bands. A layer's band edges are calculated apart, in the same functional on a k-mesh, and lined up by the potential at its inner atoms. They are the bulk material's, and lack a thin layer's confinement, though a monolayer's are those of the lone sheet. A crystal's have r²SCAN's shift from spin–orbit coupling, which nothing else has, and a glass's lie in the tails of its bands. Against 10 measured levels of dangling bonds at Si and SiC under SiO₂, HSE06 was 0.58 eV off on average (28% of the gap). That failed our check, as it did no better between like cases than predicting no change. On Si its +1/0 levels were on average 0.31 eV too low (28%), and its 0/−1 levels 0.13 eV too high (12%). On SiC those of a C adatom over a second-layer C, which may not be the measured centre, were 2.01 eV too high (62%). Against 46 measured levels of main-group defects in bulk crystals, placed in the middle of such stacks' channels, HSE06 gave a value for 43, and was 0.13 eV off on average (7% of the gap). That missed our marks, but beat predicting no change between like cases. Against 24 measured levels of transition metals placed likewise, HSE06 was 0.18 eV off on average (13% of the gap). That passed our check. Against 9 measured levels in insulators, which are less surely assigned, HSE06 gave a value for 7, and was 0.54 eV off on average (8% of the insulator's calculated gap), mostly too low. That missed our marks, but beat predicting no change between like cases. Against 36 measured valence offsets at insulators, HSE06 was 0.73 eV off on average (36% of their size), mostly too low. That missed our marks, but beat predicting no change between like cases. HSE06's isotropic hyperfine couplings were a median of 22% from 9 measured ones. That missed our marks, but beat predicting no change between like cases."], "members": [{"member": "0.2 Å into the amorphous SiO₂ from interface 1, Si(001) under SiO₂ (at O183, which was bonded to two Si)", "HSE06": 7.49, "HISS": 7.66, "r²SCAN": 8.08}, {"member": "2.5 Å into the amorphous SiO₂ from interface 1, Si(001) under SiO₂ (at O202, which was bonded to two Si)", "HSE06": 8.37, "HISS": 8.5, "r²SCAN": 9.12}, {"member": "5.2 Å into the amorphous SiO₂ from interface 1, Si(001) under SiO₂ (at O216, which was bonded to two Si)", "HSE06": 6.94, "HISS": 7.02, "r²SCAN": 7.68}], "agreement": {"margin": 0.05, "all methods": {"on_each_member's_sign": {"agree": 3, "disagree": 0}, "on_each_pair's_order": {"agree": 3, "disagree": 0}}, "HISS against HSE06": {"on_each_member's_sign": {"agree": 3, "disagree": 0}, "on_each_pair's_order": {"agree": 3, "disagree": 0}, "mean_difference": 0.127, "mean_absolute_difference_as_percent_of_the_mean_size": 1.7, "mean_absolute_difference_in_changes_between_members_as_percent_of_their_mean_size": 6.3}, "r²SCAN against HSE06": {"on_each_member's_sign": {"agree": 3, "disagree": 0}, "on_each_pair's_order": {"agree": 3, "disagree": 0}, "mean_difference": 0.693, "mean_absolute_difference_as_percent_of_the_mean_size": 9.1, "mean_absolute_difference_in_changes_between_members_as_percent_of_their_mean_size": 11.2}}}, {"quantity": "the formation energy of charge +1, in eV, with atoms exchanged with their elements and the Fermi level at the valence edge of Si", "methods_and_checks": ["Plane-wave PAW DFT, with waves that fade out about a cutoff of 510 eV and end at 561, the one k-point (¼, ¼, ¼) and 0.01 eV of Gaussian smearing. The meta-GGA r²SCAN and the screened hybrid HSE06 each relaxed all the atoms, at a fixed lattice. Each cell is a periodic stack of 200 to 350 atoms or so, and a charge's images are corrected for in a model of layered dielectrics. Each charge has the lowest form that a search found near that site with the charge kept at the defect. Where a level lies outside the stack's gap, one of its charges is only metastable, and may lie several eV over a form that gives its carrier to the bands. A layer's band edges are calculated apart, in the same functional on a k-mesh, and lined up by the potential at its inner atoms. They are the bulk material's, and lack a thin layer's confinement, though a monolayer's are those of the lone sheet. A crystal's have r²SCAN's shift from spin–orbit coupling, which nothing else has, and a glass's lie in the tails of its bands. Against 10 measured levels of dangling bonds at Si and SiC under SiO₂, HSE06 was 0.58 eV off on average (28% of the gap). That failed our check, as it did no better between like cases than predicting no change. On Si its +1/0 levels were on average 0.31 eV too low (28%), and its 0/−1 levels 0.13 eV too high (12%). On SiC those of a C adatom over a second-layer C, which may not be the measured centre, were 2.01 eV too high (62%). Against 46 measured levels of main-group defects in bulk crystals, placed in the middle of such stacks' channels, HSE06 gave a value for 43, and was 0.13 eV off on average (7% of the gap). That missed our marks, but beat predicting no change between like cases. Against 24 measured levels of transition metals placed likewise, HSE06 was 0.18 eV off on average (13% of the gap). That passed our check. Against 9 measured levels in insulators, which are less surely assigned, HSE06 gave a value for 7, and was 0.54 eV off on average (8% of the insulator's calculated gap), mostly too low. That missed our marks, but beat predicting no change between like cases. Against 36 measured valence offsets at insulators, HSE06 was 0.73 eV off on average (36% of their size), mostly too low. That missed our marks, but beat predicting no change between like cases. HSE06's isotropic hyperfine couplings were a median of 22% from 9 measured ones. That missed our marks, but beat predicting no change between like cases."], "members": [{"member": "0.2 Å into the amorphous SiO₂ from interface 1, Si(001) under SiO₂ (at O183, which was bonded to two Si)", "HSE06": 7.32, "HISS": 7.57, "r²SCAN": 7.66}, {"member": "2.5 Å into the amorphous SiO₂ from interface 1, Si(001) under SiO₂ (at O202, which was bonded to two Si)", "HSE06": 7.94, "HISS": 8.21, "r²SCAN": 8.37}, {"member": "5.2 Å into the amorphous SiO₂ from interface 1, Si(001) under SiO₂ (at O216, which was bonded to two Si)", "HSE06": 7.5, "HISS": 7.76, "r²SCAN": 7.91}], "agreement": {"margin": 0.05, "all methods": {"on_each_member's_sign": {"agree": 3, "disagree": 0}, "on_each_pair's_order": {"agree": 3, "disagree": 0}}, "HISS against HSE06": {"on_each_member's_sign": {"agree": 3, "disagree": 0}, "on_each_pair's_order": {"agree": 3, "disagree": 0}, "mean_difference": 0.26, "mean_absolute_difference_as_percent_of_the_mean_size": 3.4, "mean_absolute_difference_in_changes_between_members_as_percent_of_their_mean_size": 3.2}, "r²SCAN against HSE06": {"on_each_member's_sign": {"agree": 3, "disagree": 0}, "on_each_pair's_order": {"agree": 3, "disagree": 0}, "mean_difference": 0.393, "mean_absolute_difference_as_percent_of_the_mean_size": 5.2, "mean_absolute_difference_in_changes_between_members_as_percent_of_their_mean_size": 14.5}}}]}